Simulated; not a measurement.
{"formula": "CuMgFeF6", "space_group": "P4_2nm", "property": "magnetic ordering temperature, exchange couplings and magnons", "method": {"name": "r²SCAN+U (U = 2.5 eV on Fe) fit to collinear orders' energies, with a classical Monte Carlo", "program": "The DFT code and UppASD 6.0.2", "known_error": "On oxides and fluorides with a U it was mostly too low, and came within a quarter of the measured ordering temperature for 7 of 9 in our first test but only 1 of 11 in a second, where it gave 0.1 to 2 times the measured one, and it was far too high for a ferromagnetic iodide."}, "notes": ["The couplings are from the energies of collinear orders, with the relaxed crystal held. 21 runs were made, in cells of up to 36 atoms. The k-meshes have 60 to 100 points.", "The Curie–Weiss temperature is much rougher than an ordering temperature, and can have the wrong sign where couplings compete.", "With a U the couplings and magnons may still be too strong. Classical spins order too low, which can hide that in the temperature.", "The remaining notes are on the crystal's structure and ground state.", "r²SCAN+U can choose the wrong magnetic order, or give one to a crystal that really has none."], "caution": "Some of these results are doubtful; see the notes after them.", "values": {"neel_temperature_K": null}, "structure": {"cell": {"a": 4.622, "c": 9.605}, "sites": [["Cu", "2a", 0, 0, 0], ["Mg", "2a", 0, 0, 0.3345], ["Fe", "2a", 0, 0, 0.6681], ["F", "4c", 0.202, 0.202, 0.4963], ["F", "4c", 0.1976, 0.1976, 0.1752], ["F", "4c", 0.2028, 0.2028, 0.8326]], "relaxed_in": "r²SCAN+U (U = 2.5 eV on Fe)", "starting_structure": "a calculated one from the Alexandria database"}, "ground_state": {"method": "r²SCAN+U", "program": "dft", "energy_above_hull_meV_per_atom": 32, "magnetic_order": "antiferromagnetic"}, "notes_on_the_results": {"notes": ["This fit gave KCuF₃ five times its measured temperature, so with spins on Cu none of the figures below is given as a value.", "They are fitted to E = −Σ J e·e over pairs of unit vectors, so a positive J favours parallel spins. There are 14 couplings, out to 7.3 Å, which take in those of longer bonds. Of the couplings, 8 are too small to tell from none, and taken as none. The fit has no separate term for 3 bonds within that reach, the shortest at 6.54 Å, so their couplings are either missing or taken in by others. The fit misses the energies by 1.9 meV per spin, where those energies span 51 meV per spin. With only 7 of the couplings it misses by 2.5, so the others may be standing in for something else, and the results are rough. The spins are Cu 0.9 and Fe 4.1 μB, by the orders' net moments.", "The chief couplings in meV, each with the first atom's number of such neighbours and how their spins lie: Cu–Fe +17.7 (1 at 3.19 Å, parallel), +13.3 (2 at 3.65 Å, parallel), −1.3 (2 at 3.65 Å, opposed), +1.6 (2 at 7.27 Å, parallel); Cu–Cu −2.6 (4 at 4.62 Å, opposed), −4.2 (4 at 5.81 Å, parallel).", "All of one atom's couplings add up to: Cu +43.8, Fe +50.1 meV. In such a sum each counts as positive where it favours this order. In the model, parallel spins lie 7.9 meV per spin above this order, with the structure held.", "In the model this order is stable against every small turn, so no spiral, canting or other order lies lower.", "In a classical Monte Carlo (UppASD) it orders at 110 K, against 182 K in mean field. The Curie–Weiss temperature is +69 K for these classical spins.", "Magnons, by UppASD's linear spin-wave theory without anisotropy: their band is 149 meV wide, and long waves travel at 4.6 km/s in the fastest direction and 2.8 in the slowest.", "With the same couplings, quantum spins that all had one S would have mean-field and Curie–Weiss temperatures (S + 1)/S times as large as these classical ones. But the model's moments differ in size, and if the real spins do too, no such factor holds.", "The remaining notes are on the crystal's structure and ground state.", "The crystal has moments on Cu, which has no U, and in our tests on such compounds so narrow a gap in r²SCAN+U was typically a seventh of HSE06's."]}, "run_times": {"this_property": ["r²SCAN+U single point, 16 runs (36 atoms, spin-polarised): from 19 s to 52 s (both of those: 75 k-points) on 16 vCPUs (AMD EPYC), summing to 8.4 min.", "r²SCAN+U single point, 5 runs (18 atoms, 100 k-points, spin-polarised): 31 to 46 s each on 4 vCPUs (AMD EPYC), summing to 3.3 min.", "UppASD, classical Heisenberg Monte Carlo temperature scan with the model's ground state and spin waves (8 spins and 44 couplings per cell, supercells of some thousands of spins): 46 s on 16 vCPUs (AMD EPYC).", "Together these used 2.7 vCPU-hours."]}}